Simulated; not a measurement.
{"formula": "YVGe3", "space_group": "P6_3/mmc", "property": "electric field gradients and quadrupole couplings", "method": {"name": "r²SCAN", "program": "dft", "known_error": "In our tests on 74 crystals, none a known magnet or with a U, 83 quadrupole couplings lay typically 10% from the measured ones, but small ones can be far off, and in four salts with nearly degenerate d orbitals Fe's Mössbauer splittings were mostly 1.6 to 3 times too large."}, "notes": ["The gradients are for atoms at rest. Vzz is the tensor's principal value of largest size. A coupling is the size of eQVzz/h, for the isotope's tabulated quadrupole moment Q (Stone, IAEA, INDC(NDS)-0833, 2021).", "The gradients are those of the magnetic state, whose order, uneven filling of the orbitals or slight distortion can give a site a gradient or an asymmetry that the structure's symmetry forbids. Where it makes a site's atoms differ, the largest is given. An NQR line leaves out the hyperfine field of that order, which would split it.", "The remaining notes are on the crystal's structure and ground state.", "r²SCAN can give a metal moments that are too large, or that the real one lacks, and can choose the wrong order."], "caution": "Some of these results are doubtful; see the notes after them.", "structure": {"cell": {"a": 6.153, "c": 5.648}, "sites": [["Y", "2c", "1/3", "2/3", 0.25], ["V", "2a", 0, 0, 0], ["Ge", "6h", 0.8026, 0.6052, 0.25]], "relaxed_in": "r²SCAN", "starting_structure": "a calculated one from the Alexandria database"}, "values": {"sites": {"Y": {"Vzz_1e21_V_per_m2": -0.21, "asymmetry": 0.0}, "V": {"Vzz_1e21_V_per_m2": -1.6, "asymmetry": 0.0, "Vzz_axis": "along c (towards a neighbouring V)", "isotope": "51V", "quadrupole_coupling_size_MHz": 2.01, "highest_NQR_line_MHz": 0.432}, "Ge": {"Vzz_1e21_V_per_m2": 2.79, "asymmetry": 0.1, "isotope": "73Ge", "quadrupole_coupling_size_MHz": 13.2, "highest_NQR_line_MHz": 2.2}}}, "ground_state": {"method": "r²SCAN", "program": "dft", "energy_above_hull_meV_per_atom": 31, "magnetic_order": "antiferromagnetic"}, "notes_on_the_results": {"notes": ["By Löwdin's projections, V's d orbitals hold 4.07 electrons, and dxy + dx²−y² − (dxz + dyz)/2 − dz² is +0.05, with z along the axis of Vzz. These counts move charge from anions to cations, so they compare only between sites with like neighbours, and to about 0.03 electron. A positive imbalance makes Vzz more positive, but uneven p orbitals, which aren't counted, often outweigh it.", "At Y and Ge, a coarser mesh of k-points may change the gradient by up to a quarter, or by 0.04 × 10²¹ V/m² where it is small."]}, "run_times": {"this_property": ["r²SCAN single point with electric field gradients, 2 runs (10 atoms, spin-polarised): 46 s (11×11×11 k-mesh) and 97 s (2,940 k-points) on 16 vCPUs (AMD EPYC).", "r²SCAN single point (10 atoms, 576 k-points, spin-polarised): 26 s on 16 vCPUs (AMD EPYC).", "Together these used 45 vCPU-minutes."]}}